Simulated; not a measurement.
{"formula": "Ta3WB4", "space_group": "Pm", "property": "electric field gradients and quadrupole couplings", "method": {"name": "r²SCAN", "program": "dft", "known_error": "In our tests on 74 crystals, 83 quadrupole couplings of various elements lay typically 10% from the measured ones, and within 25% four times in five, though small ones can be far off."}, "notes": ["The gradients are for atoms at rest. Vzz is the tensor's principal value of largest size. A coupling is the size of eQVzz/h, for the isotope's tabulated quadrupole moment Q (Stone, IAEA, INDC(NDS)-0833, 2021). A site's number counts its element's sites in the structure's order.", "Spin–orbit coupling is left out, which can move the gradients at and beside Ta and W. In our tests it moved some heavy elements' by next to nothing, and Bi's in Bi₂Se₃ by over half.", "We haven't compared a gradient at W with measurement, so the known error doesn't cover it."], "caution": "Some of these results are doubtful; see the notes after them.", "structure": {"cell": {"a": 4.615, "b": 3.151, "c": 6.049, "beta": 90.4}, "sites": [["Ta", "1a", 0, 0, 0], ["Ta", "1a", 0.2552, 0, 0.4972], ["Ta", "1b", 0.499, 0.5, 0.8481], ["W", "1b", 0.7551, 0.5, 0.3483], ["B", "1a", 0.485, 0, 0.1413], ["B", "1a", 0.7725, 0, 0.6366], ["B", "1b", 0.2765, 0.5, 0.2078], ["B", "1b", 0.9814, 0.5, 0.7048]], "relaxed_in": "r²SCAN", "starting_structure": "a guess, made by putting other elements into another crystal's structure, and relaxing or resizing it with learned potentials"}, "values": {"sites": {"Ta1": {"Vzz_1e21_V_per_m2": 5.87, "asymmetry": 0.21, "isotope": "181Ta", "quadrupole_coupling_size_MHz": 450, "highest_NQR_line_MHz": 96.0}, "Ta2": {"Vzz_1e21_V_per_m2": 2.71, "asymmetry": 0.96, "isotope": "181Ta", "quadrupole_coupling_size_MHz": 208, "highest_NQR_line_MHz": 40.1}, "Ta3": {"Vzz_1e21_V_per_m2": 8.14, "asymmetry": 0.41, "isotope": "181Ta", "quadrupole_coupling_size_MHz": 624, "highest_NQR_line_MHz": 131}, "W": {"Vzz_1e21_V_per_m2": -1.83, "asymmetry": 0.92}, "B1": {"Vzz_1e21_V_per_m2": -0.35, "asymmetry": 0.78, "Vzz_axis": "at 86° to its shortest bond (to B)", "isotope": "11B", "quadrupole_coupling_size_MHz": 0.347, "highest_NQR_line_MHz": 0.19}, "B2": {"Vzz_1e21_V_per_m2": -0.34, "asymmetry": 0.79, "Vzz_axis": "at 80° to its shortest bond (to B)", "isotope": "11B", "quadrupole_coupling_size_MHz": 0.338, "highest_NQR_line_MHz": 0.186}, "B3": {"Vzz_1e21_V_per_m2": -0.44, "asymmetry": 0.24, "Vzz_axis": "at 86° to its shortest bond (to B)", "isotope": "11B", "quadrupole_coupling_size_MHz": 0.43, "highest_NQR_line_MHz": 0.217}, "B4": {"Vzz_1e21_V_per_m2": -0.36, "asymmetry": 0.24, "Vzz_axis": "at 84° to its shortest bond (to B)", "isotope": "11B", "quadrupole_coupling_size_MHz": 0.35, "highest_NQR_line_MHz": 0.176}}}, "ground_state": {"method": "r²SCAN", "program": "dft", "energy_above_hull_meV_per_atom": 0, "magnetic_order": "none"}, "notes_on_the_results": {"notes": ["By Löwdin's projections, B1's p orbital along the axis of Vzz holds 0.95 electrons, and the two across it 0.87 each on average; B3's p orbital along the axis of Vzz holds 0.95 electrons, and the two across it 0.86 each on average; B4's p orbital along the axis of Vzz holds 0.96 electrons, and the two across it 0.87 each on average. These counts move charge from anions to cations, so they compare only between sites with like neighbours, and to about 0.03 electron. In our tests an imbalance of under 0.2 electron followed the gradient poorly.", "At Ta1, Ta2, Ta3 and W, a coarser mesh of k-points may change the gradient by up to a quarter, or by 0.04 × 10²¹ V/m² where it is small.", "Where the asymmetry is near 1, Vzz's sign and axis say little."]}, "run_times": {"this_property": ["r²SCAN single point with electric field gradients, 2 runs (8 atoms): 18 s (2,100 k-points) and 31 s (4,290 k-points) on 16 vCPUs (AMD EPYC).", "r²SCAN single point (8 atoms, 960 k-points): 12 s on 16 vCPUs (AMD EPYC).", "Together these used 16 vCPU-minutes."]}}